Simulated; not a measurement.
{"formula": "Au4Al", "space_group": "P2_13", "property": "pair of antisites", "of": {"defect": "Al and Au on each other's sites", "charge": 0}, "method": {"name": "r²SCAN supercell, relaxed in a fixed cell", "program": "dft", "known_error": "It wasn't checked against measurement; in seven tests a larger cell changed it by up to 0.34 eV, and may change it by more where the two atoms aren't neighbours or leave their sites."}, "notes": ["Two nearby atoms of unlike elements, from among Al and Au, were exchanged in a supercell of 60 atoms that repeats every 9.9 Å, and all atoms were relaxed in the fixed cell.", "An element's sites are numbered in the order in which the structure lists them.", "The values leave out spin–orbit coupling.", "The remaining notes are on the crystal's structure and ground state.", "The measured crystal that matches it was made under high pressure, and may be only metastable at normal pressure."], "values": {"energy_to_exchange_two_nearby_atoms_eV": 0.71}, "structure": {"cell": {"a": 6.977}, "sites": [["Au", "4a", 0.0666, 0.0666, 0.0666], ["Au", "12b", 0.0346, 0.8628, 0.6984], ["Al", "4a", 0.686, 0.686, 0.686]], "relaxed_in": "r²SCAN", "starting_structure": "a measured one from the Crystallography Open Database"}, "ground_state": {"method": "r²SCAN", "program": "dft", "energy_above_hull_meV_per_atom": 0, "magnetic_order": "none"}, "notes_on_the_results": {"notes": ["The cheapest pair is Al–Au1 (2.60 Å), whose exchange takes 0.71 eV.", "The mean distance to the atoms that were nearest to each site goes from 2.74 to 2.81 Å with Au on Al's site (1 Al and 8 Au, which end at 2.51 to 2.95 Å) and from 2.73 to 2.70 Å with Al on Au1's site (4 Au and 2 Al, which end at 2.51 to 2.89 Å).", "A learned potential (PET-OMat) gave DFT its first guesses, and found no other low minimum by pushing the atoms around this pair, leaving aside any in which it goes back. Also relaxed: Al–Au2 (2.73 Å), 0.01 eV higher; Al–Au2 (3.09 Å), 0.09 eV higher; Al–Au2 (2.90 Å), 0.15 eV higher."]}, "run_times": {"this_property": ["The learned potential PET-OMat, relaxations of a supercell with an antisite pair (60 atoms, 4 defect positions): 35 s on 16 vCPUs (Intel Xeon).", "r²SCAN relaxation in a fixed cell, 5 runs (60 atoms, 18 k-points): from 78 s (4 steps) to 1.9 min (5 steps) on 16 vCPUs (AMD EPYC), summing to 7.9 min.", "r²SCAN single point, 4 runs: from 37 s (20 atoms, 432 k-points) to 6.2 min (60 atoms, 144 k-points) on 16 vCPUs (AMD EPYC), summing to 19 min.", "r²SCAN single point (20 atoms, 54 k-points): 19 s on 4 vCPUs (AMD EPYC).", "Together these used 7.3 vCPU-hours.", "Its runs, timed or not, include those on the perfect crystal."]}}